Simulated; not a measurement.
{"title": "On LaF₃(0001), one La atom takes 2 dmae in exchange for the surface's halide", "sort": "ligand exchange", "process": "A model of a step in thermal atomic layer etching. Materials and reagents are varied systematically, so this pair needn't be a known or workable etch.", "surface": "LaF₃(0001). The reacting atom is one of the top La atoms, chosen for its low coordination. It starts with 9 F as neighbours, of which no F is terminal.", "notation": "Each energy is that of its equation's right side less the left, so it's negative where energy is released. What isn't in square brackets is a gas. dmae is 2-dimethylaminoethoxide.", "series": [{"series": "On fluorides and fluorinated surfaces, a metal atom takes 2 dmae in exchange for the surface's halide", "what_changes": "the surface", "here": "LaF₃(0001)"}, {"series": "On LaF₃(0001), one La atom takes 2 of an anionic ligand in exchange for the surface's halide", "what_changes": "the ligand", "here": "dmae"}, {"series": "On LaF₃(0001), one La atom takes one dmae after another", "what_changes": "their number", "here": 2}], "method": {"slab": "The slab was cut from the crystal, at r²SCAN+rVV10's lattice, as a stoichiometric and nonpolar one whose ending the learned potential PET-MAD chose. Both its sides were relaxed in r²SCAN+rVV10 before its lowest atoms were held. For this record DFT relaxed all but the 24 held atoms of the slab's 108 (La₂₇F₈₁), in a periodic cell of 12.39 by 12.39 Å at 60° (1.33 nm²) that is 30 Å high.", "dft": "Plane-wave PAW DFT in our DFT code, with a cutoff of 570 eV (around which the plane waves fade out), the Γ point alone, Gaussian smearing of 0.02 eV and a dipole correction. Each gas is one molecule in a box, at the same cutoff. Structures were converged on r²SCAN+rVV10's own forces, to 0.03 eV/Å unless a doubt says otherwise, by our optimiser, in which a learned potential only chooses the next point. Each energy is then a single point with a search for lower electronic states, magnetic ones included. The values in HSE06-D3(BJ), rev-vdW-DF2, RPBE and ωB97M-V are such single points on r²SCAN+rVV10's structures, and not those methods' own minima or saddles. RPBE has no dispersion term, so can put a state that dispersion binds, as it does a large adsorbed molecule, far too high.", "search": "Each changed surface was searched with the potential PET-MAD-S 1.6, learned from r²SCAN without spin, with D3(BJ) added, in 144 to 480 relaxations from random starts, short hot dynamics, ligands placed anew and hops of anions. Only forms in which every ligand is whole and bonded to the reacting atom, and no other metal atom has moved by over 1.6 Å, were counted. Those counts include a deeper search, from new starts and with more moves of anions, for the surface with 2 dmae on its La atom and 2 F fewer and the surface without its La atom and 3 F. The vacancy was also searched without the limit on moves, which gained 0.1 eV at most. More starts were then made from these states' forms and their relatives' (with other ligands, or more or fewer, on this slab or a like one), and most were first relaxed and ranked with a second learned potential. Such a start led DFT to the given form of [the surface with 2 dmae on its La atom and 2 F fewer]. This record's counts and times leave out that ranking, and the starts that weren't kept. Molecules' shapes and spins were searched with the learned potential OrbMol-v2. DFT relaxed the lowest one or few of each, and its own lowest is given. A lower form may exist.", "crystal": "The bulk crystal is LaF₃ in the space group P-3c1, relaxed in r²SCAN+rVV10, with a 4×4×3 mesh of k-points."}, "known_errors": ["This sort missed our check against the temperatures at which chlorosilanes and TiCl₄ begin to etch fluoride powders, which tests only an order. Over 17 cases, the energy of an atom's whole removal from one flat face in r²SCAN+rVV10 put 28 of 38 like pairs (74%) in the measured order, where the mark was 75% and chance gives 50%. Those cases rest on seven slabs, and no other ligand or sort of surface was tested.", "A search with twice the effort and another seed led DFT to a form of one of the changed surfaces over 0.1 eV lower in 11 of 46 repeated cases (by up to 1.33 eV). Those repeats were made without any deeper search. On halides, slabs with 1.5 to 2.1 times the atoms changed 12 cases' energies by 0.076 eV on average (2.1% of their mean size), and by at most 0.22. VASP, on the same structures and where it found the same total moments, changed 26 cases' energies by 0.035 eV on average (1.3% of their mean size), and by at most 0.18. A finer k-mesh changed 24 cases' energies by 0.007 eV on average (0.2% of their mean size), and by at most 0.08.", "With two or more ligands on the atom, one search alone can miss a far lower form. ", "Molecules and crystals passed our check of the changes between like cases, against measured or tabulated enthalpies, which include the vibrations that these energies lack. r²SCAN+rVV10's mean errors, with their shares of the enthalpies' mean size, were 0.17 eV (5%) for 19 sublimations of halides, 0.10 eV (9%) for 13 gaseous dimers and adducts, 0.31 eV (33%) for 9 gas reactions that each exchange two to four F for Cl (half of it from InF₃ alone) and 0.33 eV (35%) for 4 reactions that form gaseous acetylacetonates. In the first two groups its values mostly lie above the enthalpies. On r²SCAN+rVV10's structures the four shares were 4, 8, 50 and 52% in HSE06-D3(BJ); 11, 10, 39 and 46% in rev-vdW-DF2; 43, 42, 41 and 53% in RPBE; 4, 5, 35 and 24% in ωB97M-V.", "Energies are electronic ones, extrapolated to no smearing, with no zero-point, thermal or entropy terms and no spin–orbit coupling. They hold for this slab and coverage, and the slab's size wasn't varied for this case.", "These are differences between minima. No barrier was calculated, nor any decomposition of the ligands, and each gas is the one written molecule, though some would condense or form larger ones."], "values": [{"quantity": "energy to take up the last ligand from its acid", "definition": "[the surface with 1 dmae on its La atom and 1 F fewer] + Hdmae → [the surface with 2 dmae on its La atom and 2 F fewer] + HF", "eV": {"r²SCAN+rVV10": -0.16, "HSE06-D3(BJ)": -0.28, "rev-vdW-DF2": -0.11, "RPBE": 0.91, "ωB97M-V": -0.27}, "agreement": "The 4 methods with dispersion agree on the sign, and span 0.17 eV, or 106% of r²SCAN+rVV10's value. RPBE, without dispersion, has the opposite sign to r²SCAN+rVV10."}, {"quantity": "energy for the atom to leave with its ligands", "definition": "[the surface with 2 dmae on its La atom and 2 F fewer] → [the surface without its La atom and 3 F] + LaF(dmae)₂", "eV": {"r²SCAN+rVV10": 6.96, "HSE06-D3(BJ)": 6.7, "rev-vdW-DF2": 5.91, "RPBE": 2.23, "ωB97M-V": 7.29}, "agreement": "The 4 methods with dispersion agree on the sign, and span 1.38 eV, or 20% of r²SCAN+rVV10's value. RPBE, without dispersion, has the same sign as r²SCAN+rVV10."}, {"quantity": "energy for the atom to leave as its plain halide", "definition": "[the starting surface] → [the surface without its La atom and 3 F] + LaF₃", "eV": {"r²SCAN+rVV10": 6.3, "HSE06-D3(BJ)": 5.88, "rev-vdW-DF2": 5.32, "RPBE": 3.04, "ωB97M-V": 6.5}, "agreement": "The 4 methods with dispersion agree on the sign, and span 1.18 eV, or 19% of r²SCAN+rVV10's value. RPBE, without dispersion, has the same sign as r²SCAN+rVV10."}, {"quantity": "energy of the whole removal from this site", "definition": "[the starting surface] + 2 Hdmae → [the surface without its La atom and 3 F] + LaF(dmae)₂ + 2 HF", "eV": {"r²SCAN+rVV10": 6.57, "HSE06-D3(BJ)": 6.09, "rev-vdW-DF2": 5.62, "RPBE": 3.93, "ωB97M-V": 6.72}, "agreement": "The 4 methods with dispersion agree on the sign, and span 1.10 eV, or 17% of r²SCAN+rVV10's value. RPBE, without dispersion, has the same sign as r²SCAN+rVV10."}, {"quantity": "energy of the whole removal from the bulk crystal", "definition": "[one La atom's share of the bulk crystal] + 2 Hdmae → LaF(dmae)₂ + 2 HF", "eV": {"r²SCAN+rVV10": 4.84, "HSE06-D3(BJ)": 4.62, "rev-vdW-DF2": 4.23, "RPBE": 3.27, "ωB97M-V": 4.95}, "agreement": "The 4 methods with dispersion agree on the sign, and span 0.72 eV, or 15% of r²SCAN+rVV10's value. RPBE, without dispersion, has the same sign as r²SCAN+rVV10."}], "states": {"about": "All of these are r²SCAN+rVV10's, unless a key names another method. An atom's number is its place in the cell, and a bonded neighbour is any atom within about 1.3 times the sum of the covalent radii. A slab's gap and edges are those of the whole thin slab at its k-points, surface states and underside included, so they aren't the material's own. Where a molecule has no bound empty level, its LUMO is a state of its box. The dipole is the whole cell's, and is positive where its positive end is on top. Numbers differ from state to state. Positions are those of the reacting atom, its ligands and their bonded neighbours, or of the atoms around a vacancy, with the vacuum along +z.", "each": [{"state": "the starting surface", "formula": "La₂₇F₈₁", "bonded_neighbours_Å": {"La27": "9 F at 2.37 to 2.97"}, "bonds_that_tie_it_to_the_surface_Å": {"La27": [2.37, 2.41, 2.42, 2.43, 2.48, 2.49, 2.51, 2.59, 2.97]}, "bader_charges_e": {"La27": 2.39}, "gap_eV": {"r²SCAN+rVV10": 6.93, "HSE06-D3(BJ)": 9.03}, "band_edges_from_the_vacuum_eV": {"r²SCAN+rVV10": {"highest_filled": -8.97, "lowest_empty": -2.04}, "HSE06-D3(BJ)": {"highest_filled": -10.04, "lowest_empty": -1.01}}, "dipole_e_Å": 0.01, "positions_Å": "La27 4.07 2.27 14.47; F65 6.55 1.16 13.26; F75 4.26 2.13 12.07; F83 3.93 4.47 13.26; F84 1.91 1.52 13.26; F85 4.13 0.00 13.67; F86 2.06 3.58 15.10; F87 6.19 3.58 14.66; F98 5.65 0.96 15.67; F99 2.54 0.83 15.67"}, {"state": "the surface with 1 dmae on its La atom and 1 F fewer", "formula": "La₂₇C₄H₁₀NOF₈₀", "other_starts_relaxed_by_dft_lie_higher_by_eV": [0.03, 0.07, 0.22], "bonded_neighbours_Å": {"La27": "8 F at 2.43 to 3.07, O108 2.55, N111 2.80"}, "bonds_that_tie_it_to_the_surface_Å": {"La27": [2.43, 2.46, 2.47, 2.48, 2.5, 2.52, 2.7, 3.07]}, "ligands'_bonds_to_metal_atoms_Å": ["dmae: O108–La7 2.50, O108–La19 2.85, O108–La27 2.55, N111–La27 2.80"], "rise_from_its_starting_place_Å": 0.11, "bader_charges_e": {"La27": 2.36, "O108": -1.24, "N111": -1.06, "sum over the ligands": -0.66}, "gap_eV": {"r²SCAN+rVV10": 4.96, "HSE06-D3(BJ)": 6.41}, "dipole_e_Å": 0.5}, {"state": "the surface with 2 dmae on its La atom and 2 F fewer", "formula": "La₂₇C₈H₂₀N₂O₂F₇₉", "other_starts_relaxed_by_dft_lie_higher_by_eV": [0.15, 0.17, 0.29, 0.29], "bonded_neighbours_Å": {"La27": "F75 2.40, F97 2.42, F83 2.44, F85 2.46, F87 2.47, F86 2.49, F84 2.71, O107 2.50, O123 2.84"}, "bonds_that_tie_it_to_the_surface_Å": {"La27": [2.4, 2.42, 2.44, 2.46, 2.47, 2.49, 2.71]}, "ligands'_bonds_to_metal_atoms_Å": ["dmae: O107–La7 2.62, O107–La19 2.78, O107–La27 2.50, N110–La19 2.85", "dmae: O123–La5 2.65, O123–La22 2.52, O123–La27 2.84, N126–La5 2.82"], "rise_from_its_starting_place_Å": -0.02, "bader_charges_e": {"La27": 2.36, "O107": -1.25, "N110": -1.05, "O123": -1.25, "N126": -1.06, "sum over the ligands": -1.37}, "gap_eV": {"r²SCAN+rVV10": 5.02, "HSE06-D3(BJ)": 6.11}, "band_edges_from_the_vacuum_eV": {"r²SCAN+rVV10": {"highest_filled": -6.01, "lowest_empty": -1.0}, "HSE06-D3(BJ)": {"highest_filled": -6.7, "lowest_empty": -0.59}}, "dipole_e_Å": 0.78, "positions_Å": "La5 2.16 5.92 14.54; La7 6.15 -1.11 14.41; La19 8.25 2.27 14.62; La22 6.24 6.00 14.48; La27 4.08 2.39 14.45; F75 4.27 2.15 12.06; F83 3.78 4.48 13.23; F84 1.84 1.38 13.29; F85 4.19 0.07 13.66; F86 1.93 3.50 15.01; F87 6.22 3.56 14.11; F97 2.70 0.89 15.75; O107 5.91 1.19 15.66; C108 5.77 1.05 17.05; C109 6.64 2.04 17.79; N110 8.07 1.94 17.45; C111 8.80 3.03 18.10; C112 8.63 0.67 17.92; H113 6.00 0.02 17.37; H114 4.72 1.21 17.37; H115 6.50 1.93 18.88; H116 6.33 3.06 17.53; H117 9.84 3.00 17.78; H118 8.76 2.93 19.20; H119 8.38 3.98 17.80; H120 8.50 0.56 19.00; H121 8.15 -0.18 17.42; H122 9.69 0.65 17.67; O123 4.32 4.92 15.70; C124 4.43 4.97 17.10; C125 3.40 5.89 17.74; N126 2.02 5.57 17.34; C127 1.63 4.25 17.84; C128 1.10 6.57 17.89; H129 5.42 5.33 17.43; H130 4.33 3.96 17.53; H131 3.61 6.92 17.43; H132 3.50 5.84 18.84; H133 2.24 3.47 17.41; H134 0.59 4.07 17.56; H135 1.72 4.22 18.94; H136 1.12 6.56 18.99; H137 1.39 7.56 17.54; H138 0.09 6.35 17.55"}, {"state": "Hdmae", "formula": "C₄H₁₁NO", "bonded_neighbours_Å": {"H1": "O2 0.97"}, "bader_charges_e": {"H1": 0.57, "O2": -1.14, "N5": -1.05}}, {"state": "HF", "formula": "HF", "bonded_neighbours_Å": {"H1": "F2 0.92"}, "bader_charges_e": {"H1": 0.72, "F2": -0.72}}, {"state": "the surface without its La atom and 3 F", "formula": "La₂₆F₇₈", "other_starts_relaxed_by_dft_lie_higher_by_eV": [0.05, 0.15], "bonded_neighbours_Å": {"F82": "La15 2.37, La26 2.47, La14 2.67", "F73": "La25 2.37, La26 2.58, La24 2.66", "F81": "La5 2.45, La24 2.46, La22 2.61", "F94": "La7 2.43, La19 2.55, La25 2.61", "F84": "La19 2.33, La22 2.37", "F83": "La7 2.31, La14 2.42", "F95": "La14 2.32, La15 2.37", "La15": "8 F at 2.37 to 2.96"}, "gap_eV": {"r²SCAN+rVV10": 6.39, "HSE06-D3(BJ)": 8.53}, "dipole_e_Å": 0.2, "positions_Å": "La15 0.14 2.26 14.46; F73 4.30 2.24 11.92; F81 4.04 4.77 13.41; F82 2.01 1.29 13.35; F83 4.10 -0.75 15.29; F84 -5.83 3.83 15.07; F94 6.53 1.07 13.49; F95 1.17 0.60 15.81"}, {"state": "LaF(dmae)₂", "formula": "LaC₈H₂₀N₂O₂F", "other_starts_relaxed_by_dft_lie_higher_by_eV": [0.08], "bonded_neighbours_Å": {"La1": "F2 2.16, O3 2.25, O19 2.25, N22 2.70, N6 2.71"}, "bader_charges_e": {"La1": 2.15, "F2": -0.79, "O3": -1.24, "N6": -1.08, "O19": -1.24, "N22": -1.08}, "homo_lumo_gap_eV": {"r²SCAN+rVV10": 4.91, "HSE06-D3(BJ)": 5.53}, "positions_Å": "La1 8.72 9.51 10.28; F2 7.63 8.19 11.60; O3 7.72 10.62 8.61; C4 7.70 11.99 8.42; C5 8.66 12.68 9.40; N6 8.49 12.17 10.77; C7 9.53 12.72 11.65; C8 7.16 12.47 11.30; H9 6.68 12.40 8.56; H10 8.01 12.28 7.41; H11 8.54 13.77 9.37; H12 9.69 12.44 9.11; H13 9.40 12.32 12.66; H14 10.51 12.42 11.28; H15 9.47 13.82 11.70; H16 7.08 12.10 12.32; H17 6.96 13.55 11.30; H18 6.40 11.98 10.69; O19 10.94 9.79 10.45; C20 11.89 9.44 9.50; C21 11.22 9.07 8.18; N22 10.09 8.15 8.39; C23 9.36 7.94 7.14; C24 10.53 6.87 8.95; H25 12.51 8.60 9.85; H26 12.60 10.26 9.29; H27 11.95 8.64 7.47; H28 10.80 9.97 7.72; H29 8.51 7.28 7.32; H30 8.98 8.90 6.78; H31 10.00 7.49 6.37; H32 9.67 6.21 9.08; H33 11.26 6.37 8.29; H34 10.99 7.03 9.92"}, {"state": "LaF₃", "formula": "LaF₃", "bonded_neighbours_Å": {"La1": "F2 2.10, F3 2.10, F4 2.10"}, "bader_charges_e": {"La1": 2.24, "F4": -0.75}}]}, "run_times": ["r²SCAN+rVV10 relaxation in our DFT code, with the learned potential PET-MAD choosing the steps, 16 runs (104 to 138 atoms): 36 to 716 s each on 16 vCPUs (AMD EPYC, AMD EPYC 9755, Intel Xeon).", "r²SCAN+rVV10 single point in our DFT code, with a search for lower electronic states, 16 runs (104 to 138 atoms): 54 to 294 s each on 16 vCPUs (AMD EPYC, AMD EPYC 9755, Intel Xeon, Intel Xeon 6975P-C, Intel Xeon Platinum 8259CL).", "search for low forms with the learned potential PET-MAD and D3(BJ), 7 runs (104 to 138 atoms): 1,548 to 4,171 s each on 16 vCPUs (AMD EPYC, Intel Xeon).", "search for low forms with the learned potential PET-MAD and D3(BJ) (108 atoms): 1,878 s on 32 vCPUs (AMD EPYC).", "rev-vdW-DF2 single point in our DFT code, with a search for lower electronic states, 5 runs (104 to 138 atoms): 42 to 139 s each on 16 vCPUs (AMD EPYC, AMD EPYC 9755, Intel Xeon).", "RPBE single point in our DFT code, with a search for lower electronic states, 5 runs (104 to 138 atoms): 34 to 118 s each on 16 vCPUs (AMD EPYC, AMD EPYC 9755).", "HSE06-D3(BJ) single point in our DFT code, with a search for lower electronic states, 4 runs (104 to 138 atoms): 15 to 22 s each on one H100.", "ωB97M-V single point in our DFT code, with a search for lower electronic states, 3 runs (104 to 108 atoms): 33 to 36 s each on one H200.", "ωB97M-V single point in our DFT code, with a search for lower electronic states, 2 runs (123 to 138 atoms): 40 to 44 s each on one H100.", "search for a molecule's low forms with the learned potential OrbMol-v2, 4 runs (2 to 34 atoms): 16 to 93 s each on 8 vCPUs (AMD EPYC, Intel Xeon).", "r²SCAN+rVV10 relaxation of a molecule in our DFT code, with the learned potential OrbMol-v2 choosing the steps, 5 runs (2 to 34 atoms): 12 to 106 s each on 16 vCPUs (AMD EPYC, Intel Xeon).", "r²SCAN+rVV10 single point of a molecule in our DFT code, with a search for lower electronic states, 3 runs (2 to 17 atoms): 30 to 51 s each on 8 vCPUs (AMD EPYC).", "rev-vdW-DF2 single point of a molecule in our DFT code, with a search for lower electronic states, 3 runs (2 to 17 atoms): 18 to 31 s each on 8 vCPUs (AMD EPYC).", "RPBE single point of a molecule in our DFT code, with a search for lower electronic states, 3 runs (2 to 17 atoms): 9 to 18 s each on 8 vCPUs (AMD EPYC).", "HSE06-D3(BJ) single point of a molecule in our DFT code, with a search for lower electronic states (17 atoms): 17 s on one H200.", "ωB97M-V single point of a molecule in our DFT code, with a search for lower electronic states (17 atoms): 19 s on one H200.", "HSE06-D3(BJ) single point of a molecule in our DFT code, with a search for lower electronic states, 2 runs (2 to 4 atoms): 19 to 27 s each on 8 vCPUs (AMD EPYC).", "ωB97M-V single point of a molecule in our DFT code, with a search for lower electronic states, 2 runs (2 to 4 atoms): 66 to 84 s each on 8 vCPUs (AMD EPYC).", "r²SCAN+rVV10 single point of a molecule in our DFT code, with a search for lower electronic states, 2 runs (34 atoms): 67 to 113 s each on 16 vCPUs (AMD EPYC, Intel Xeon).", "rev-vdW-DF2 single point of a molecule in our DFT code, with a search for lower electronic states (34 atoms): 90 s on 16 vCPUs (Intel Xeon).", "RPBE single point of a molecule in our DFT code, with a search for lower electronic states (34 atoms): 77 s on 16 vCPUs (Intel Xeon).", "HSE06-D3(BJ) single point of a molecule in our DFT code, with a search for lower electronic states (34 atoms): 13 s on one H100.", "ωB97M-V single point of a molecule in our DFT code, with a search for lower electronic states (34 atoms): 34 s on one H100.", "HSE06-D3(BJ) single point in our DFT code, with a search for lower electronic states (104 atoms): 16 s on one H200.", "r²SCAN+rVV10 single point of the bulk crystal in our DFT code, with a search for lower electronic states (24 atoms): 11 s on 16 vCPUs (AMD EPYC).", "rev-vdW-DF2 single point of the bulk crystal in our DFT code, with a search for lower electronic states (24 atoms): 9 s on 16 vCPUs (AMD EPYC).", "RPBE single point of the bulk crystal in our DFT code, with a search for lower electronic states (24 atoms): 9 s on 16 vCPUs (AMD EPYC).", "HSE06-D3(BJ) single point of the bulk crystal in our DFT code, with a search for lower electronic states (24 atoms): 364 s on 16 vCPUs (AMD EPYC).", "ωB97M-V single point of the bulk crystal in our DFT code, with a search for lower electronic states (24 atoms): 36 s on one H200."]}